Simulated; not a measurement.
{"formula": "Ba2SrSn2", "space_group": "P4/mbm", "property": "Mössbauer parameters", "of": {"nucleus": "119Sn"}, "method": {"name": "r²SCAN", "program": "dft", "known_error": "In our tests its isomer shifts missed 27 measured ones by 0.12 mm/s on average, and its splittings were typically a quarter off, and too large for tin(II)."}, "notes": ["The parameters are for atoms at rest. Velocities are for the γ ray of 23.87 keV. The splitting has the sign of eQVzz, for the excited level's tabulated quadrupole moment Q of −132 mb (Stone, IAEA, INDC(NDS)-0833, 2021).", "The hyperfine field rests on the calculated magnetic order, leaves out its orbital and dipolar parts, and isn't given as a value. At Sb in Pd₂MnSb it was 15% too large (Phys. Rev. C 13, OSTI 7362589).", "The isomer shift is against CaSnO₃ or SnO₂, from the density at the nucleus by a straight line that is fitted to the measured shifts of 27 sites. How well it ranks similar crystals hasn't been tested.", "Spin–orbit coupling is left out, which can move the gradients at and beside Sn. In our tests it moved some heavy elements' by next to nothing, and Bi's in Bi₂Se₃ by over half.", "The gradients are those of the magnetic state, whose order, uneven filling of the orbitals or slight distortion can give a site a gradient or an asymmetry that the structure's symmetry forbids."], "caution": "The crystal's structure or ground state is in some doubt; see the notes after the results.", "values": {"sites": {"Sn": {"isomer_shift_mm_per_s": 2.0, "quadrupole_splitting_mm_per_s": -0.91, "Vzz_1e21_V_per_m2": 10.3, "asymmetry": 0.6, "Vzz_axis": "at right angles to c (towards a neighbouring Sn)", "contact_hyperfine_field_T": null}}}, "structure": {"cell": {"a": 8.946, "c": 5.184}, "sites": [["Ba", "4g", 0.1724, 0.6724, 0], ["Sr", "2b", 0, 0, 0.5], ["Sn", "4h", 0.3842, 0.8842, 0.5]], "relaxed_in": "r²SCAN", "starting_structure": "a calculated one from the Alexandria database"}, "ground_state": {"method": "r²SCAN", "program": "dft", "energy_above_hull_meV_per_atom": 93, "magnetic_order": "ferromagnetic", "kind_of_order_is_decided_in_this_method": false}, "notes_on_the_results": {"notes": ["At Sn the calculation gives a contact hyperfine field of +5.2 T, counted as positive along the crystal's net spin moment.", "By Löwdin's projections, Sn's valence shell holds 1.40 s and 3.07 p electrons, of which the p orbital along the axis of Vzz holds 0.87 electrons, and the two across it 1.10 each on average. These counts move charge from anions to cations, so they compare only between sites with like neighbours, and to about 0.03 electron. In our tests such counts followed large changes of a gradient, but not always those of about 10%. In a few test crystals an s electron was worth about +3.6 mm/s of shift, and a p electron −0.4.", "The remaining notes are on the crystal's structure and ground state.", "The magnetic order is undecided, since a rougher run with opposed spins, which are slight within the atomic spheres, ended near or below parallel spins and wasn't followed up. DFT often gives a metal weak moments that the real one lacks, so this one's may not be real."]}, "run_times": {"this_property": ["r²SCAN single point with electric field gradients, 2 runs (10 atoms, spin-polarised): 84 s (980 k-points) and 84 s (432 k-points) on 16 vCPUs (AMD EPYC).", "r²SCAN single point (10 atoms, 250 k-points, spin-polarised): 49 s on 16 vCPUs (AMD EPYC).", "Together these used 58 vCPU-minutes."]}}